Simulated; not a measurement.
{"reaction": "AlH2(NHtBu) → AlH + tBuNH2", "what": "Reductive elimination of H–NHtBu from (tert-butylamido)dihydridoaluminium, in the gas", "ligands": {"NHtBu": "tert-butylamido"}, "about": "Each species is calculated as one uncharged molecule in vacuum, in its lowest form found, whatever its form in a real solid, liquid or vapour. Molecules are chosen to fill series, and some have never been made.", "series": ["Reductive elimination of H–NHtBu from MH2(NHtBu), in the gas", "Reductive elimination of H–X from AlH2X, in the gas"], "method": {"program": "The DFT code, in Gaussian basis sets, with all electrons and scalar relativity (X2C).", "structures": "Shapes, conformers and spins were searched with the learned potential OrbMol-v2. The lowest few of each spin were then relaxed in PBE0-D3(BJ), which also gave the harmonic vibrations. That used x2c-TZVPPall on C and H, and the energies' basis on other atoms.", "energies": "Single points on those structures, each with a search for lower electronic states, in x2c-TZVPPall (quadruple zeta from K on) with added diffuse functions, and with no counterpoise correction. Open shells are unrestricted, and so is a singlet where that lowers it. Each species has the spin that is lowest in ωB97M-V, which is the main method. ωB97M(2) is a double hybrid.", "CCSD(T)": "On restricted Hartree–Fock orbitals, in x2c-TZVPPall, plus MP2's change on going to x2c-QZVPPall with added diffuse functions. Hf to Hg instead have cc-pwCVTZ-PP and cc-pwCVQZ-PP, with core potentials. The valence is correlated, with any shells just under it, and the rest is frozen. It isn't extrapolated to a complete basis.", "thermal_terms": "An ideal gas at 1 bar, of rigid rotors with PBE0-D3(BJ)'s unscaled harmonic vibrations. The entropy of modes under about 100 cm⁻¹ is damped by Grimme's formula. Only one conformer counts, so entropies and free energies of floppy molecules are rough. All the methods share these terms, and the spin–orbit shift.", "charges_and_bond_orders": "Intrinsic charges and spin populations come from the DFT code's own form of intrinsic atomic orbitals, and bond orders are Wiberg–Mayer indices in similar orbitals.", "spin_orbit_coupling": "Only degenerate radicals' first-order lowering is counted, from their PBE0 orbitals, or for a free atom from the DFT code's built-in PBE atom."}, "check_against_measurements": "This reaction counts as unchecked, as the check had too few cases like it. On 16 measured enthalpies of reductive elimination (of H2, CH4, SiH4 or a halogen, mostly from groups 13 and 14), ωB97M-V is off by a mean of 11 kJ/mol (3.7%), and passes the marks that were set beforehand.", "check_of_the_search": "Of 139 random reactions that were searched again, with 2.5 times the effort and other random starts, 0 of 263 species and 2 of 32 saddles came out over 4 kJ/mol lower. The largest fall in a barrier was 41 kJ/mol (13%). The reaction enthalpies moved by a mean of 0.1 kJ/mol (0.04%). That leaves out 1 whose repeat hadn't ended.", "products_less_reactants": {"enthalpy_at_298_K_kJ_per_mol": {"ωB97M-V": 207.4, "PBE0-D3(BJ)": 212.4, "r²SCAN-D4": 233.6, "ωB97M(2)": 209.8, "CCSD(T)": 209.8}, "agreement": "The 5 values agree on its sign. They span 26 kJ/mol, or 13% of ωB97M-V's.", "its_parts_kJ_per_mol": {"ωB97M-V electronic energy": 203.2, "spin–orbit shift": 0.0, "PBE0-D3(BJ) zero-point energy": 1.0, "heating to 298 K": 3.2}, "PBE0-D3(BJ)_entropy_at_298_K_J_per_mol_K": 142, "ωB97M-V_Gibbs_energy_at_1_bar_kJ_per_mol": {"298 K": 165, "500 K": 136, "700 K": 107}, "D3(BJ)_dispersion's_part_of_PBE0's_value_kJ_per_mol": 7.5}, "barrier": {"path": "One step, in the reactant's spin, in which a hydrogen moves from the centre to the ligand, which leaves. No other mechanism was searched, and one may be faster.", "search": "It's the lowest found in 24 tries with the learned potential OrbMol-v2, refined in PBE0-D3(BJ). Only the potential's own saddle, which lies close by, was followed downhill to both sides.", "check_against_measurements": "This reaction counts as unchecked, as the check had too few cases like it. A check on 9 measured activation energies (of β-hydride elimination from alkyls of B, Al and Ga, and of the decay of SiH4, Si2H6 and GeH4) missed its marks, as only 5 gave a saddle in PBE0. With ωB97M-V added for such saddles, 9 of the same cases give one, and ωB97M-V is off by a mean of 10 kJ/mol (6.3%), and most on Si2H6, whose saddle lies under its products. Its changes between like molecules are 83% off, and too few are clear for a verdict.", "from_the_separate_reactants_to_the_saddle_without_tunnelling": {"enthalpy_at_298_K_kJ_per_mol": {"ωB97M-V": 286.2, "PBE0-D3(BJ)": 267.3, "r²SCAN-D4": 263.5, "ωB97M(2)": 287.5, "CCSD(T)": 276.8}, "agreement": "The 5 values agree on its sign. They span 24 kJ/mol, or 8% of ωB97M-V's.", "its_parts_kJ_per_mol": {"ωB97M-V electronic energy": 292.3, "spin–orbit shift": 0.0, "PBE0-D3(BJ) zero-point energy": -5.8, "heating to 298 K": -0.3}, "PBE0-D3(BJ)_entropy_at_298_K_J_per_mol_K": 5, "ωB97M-V_Gibbs_energy_at_1_bar_kJ_per_mol": {"298 K": 285, "500 K": 284, "700 K": 284}, "D3(BJ)_dispersion's_part_of_PBE0's_value_kJ_per_mol": -1.0}, "saddle_in_PBE0-D3(BJ)": {"imaginary_wavenumber_cm⁻¹": 1417, "breaking": [{"bond": "Al–H", "length_Å": 1.706, "order": 0.61}, {"bond": "Al–N", "length_Å": 1.898, "order": 0.9}], "forming": [{"bond": "N–H", "length_Å": 1.473, "order": 0.35}], "moving_hydrogen's_intrinsic_charge_e": 0.06, "centre's_intrinsic_charge_e": 0.36, "atoms_Å": "Al 0.000 0.000 0.000; H -0.543 0.973 1.291; H -0.598 -0.244 -1.482; C -3.183 -1.764 0.609; C -2.896 -0.355 1.121; C -3.406 0.671 0.118; C -3.543 -0.134 2.481; N -1.429 -0.201 1.232; H -4.256 -1.910 0.465; H -2.828 -2.515 1.318; H -2.684 -1.926 -0.348; H -2.911 0.540 -0.847; H -4.481 0.556 -0.031; H -3.215 1.686 0.472; H -4.628 -0.239 2.415; H -3.319 0.866 2.856; H -3.181 -0.865 3.209; H -1.103 -0.472 2.154"}}, "rates": {"method": "Transition-state theory for this one path, with no tunnelling or recrossing. It's capped where the step or its reverse would outrun the collisions of hard spheres 5 Å across. It's the forward rate alone, in the high-pressure limit, so a small molecule at a reactor's pressure can be far slower, and a surface far faster. The rates aren't checked against measurements, and an error of 10 kJ/mol changes one 8-fold at 300 °C. The methods share their entropies, whose error can be tenfold too, and isn't in the spread.", "200 °C": {"log10_of_the_rate_per_s": {"ωB97M-V": -18.4, "PBE0-D3(BJ)": -16.3, "r²SCAN-D4": -15.9, "ωB97M(2)": -18.5, "CCSD(T)": -17.3}, "spread_across_methods_in_powers_of_ten": 2.6, "in_ωB97M-V": {"set_by": "the saddle", "ΔH_kJ_per_mol": 285, "log10_of_the_prefactor_of_exp(−ΔH/RT)_per_s": 13.1}}, "300 °C": {"log10_of_the_rate_per_s": {"ωB97M-V": -12.8, "PBE0-D3(BJ)": -11.1, "r²SCAN-D4": -10.7, "ωB97M(2)": -12.9, "CCSD(T)": -11.9}, "spread_across_methods_in_powers_of_ten": 2.2, "in_ωB97M-V": {"set_by": "the saddle", "ΔH_kJ_per_mol": 285, "log10_of_the_prefactor_of_exp(−ΔH/RT)_per_s": 13.1}}, "400 °C": {"log10_of_the_rate_per_s": {"ωB97M-V": -8.9, "PBE0-D3(BJ)": -7.4, "r²SCAN-D4": -7.1, "ωB97M(2)": -9.0, "CCSD(T)": -8.2}, "spread_across_methods_in_powers_of_ten": 1.9, "in_ωB97M-V": {"set_by": "the saddle", "ΔH_kJ_per_mol": 284, "log10_of_the_prefactor_of_exp(−ΔH/RT)_per_s": 13.1}}}, "species": [{"species": "AlH2(NHtBu)", "name": "(tert-butylamido)dihydridoaluminium", "formula": "C4H12AlN", "spin": "singlet", "starts_relaxed": {"by the learned potential": 32, "by DFT, until clearly higher": 2}, "in_PBE0-D3(BJ)": {"bonds_to_the_centre": [{"ligand": "H", "count": 2, "distances_Å": {"Al–H": 1.584}, "bond_order": 0.93, "relaxed_force_constant_N_per_m": 211, "ligand's_intrinsic_charge_e": -0.23}, {"ligand": "NHtBu", "count": 1, "distances_Å": {"Al–N": 1.77}, "bond_order": 1.03, "relaxed_force_constant_N_per_m": 385, "ligand's_intrinsic_charge_e": -0.34}], "angles_degrees": {"H–Al–H": [123], "H–Al–N": [115, 122]}, "centre's_charge_e": {"intrinsic": 0.8, "Bader": 2.28}, "dipole_moment_D": 1.35, "highest_filled_level_eV": -6.9, "orbital_gap_eV": 6.15, "zero_point_energy_kJ_per_mol": 398.9, "entropy_at_298_K_J_per_mol_K": 370, "strongest_harmonic_infrared_bands_[cm⁻¹,km/mol]": [[589, 225], [776, 195], [1271, 120], [1922, 183], [1935, 168]], "atoms_Å": "Al 0.000 0.000 0.000; H 1.448 -0.270 0.582; H -0.277 0.924 -1.252; C -3.181 -2.331 0.462; C -2.757 -0.885 0.718; C -3.187 -0.016 -0.454; C -3.424 -0.380 1.997; N -1.308 -0.821 0.866; H -4.266 -2.414 0.366; H -2.866 -2.975 1.286; H -2.721 -2.704 -0.454; H -2.728 -0.355 -1.385; H -4.270 -0.054 -0.576; H -2.900 1.027 -0.297; H -4.512 -0.435 1.923; H -3.140 0.656 2.190; H -3.114 -0.982 2.855; H -1.012 -1.388 1.650"}}, {"species": "AlH", "name": "aluminium monohydride", "formula": "HAl", "spin": "singlet", "spins_tried": ["singlet", "triplet"], "starts_relaxed": {"by the learned potential": 14, "by DFT, until clearly higher": 2}, "in_PBE0-D3(BJ)": {"bonds_to_the_centre": [{"ligand": "H", "count": 1, "distances_Å": {"Al–H": 1.665}, "bond_order": 0.94, "relaxed_force_constant_N_per_m": 153, "ligand's_intrinsic_charge_e": -0.26}], "centre's_charge_e": {"intrinsic": 0.26, "Bader": 0.78}, "dipole_moment_D": 0.12, "highest_filled_level_eV": -5.83, "orbital_gap_eV": 4.01, "zero_point_energy_kJ_per_mol": 9.8, "entropy_at_298_K_J_per_mol_K": 188, "strongest_harmonic_infrared_bands_[cm⁻¹,km/mol]": [[1635, 704]], "atoms_Å": "Al 0.000 0.000 0.000; H -1.273 0.524 0.938"}}, {"species": "tBuNH2", "name": "tert-butylamine", "formula": "C4H11N", "smiles": "CC(C)(C)N", "spin": "singlet"}], "run_times": ["search over shapes, conformers and spins, with the learned potential OrbMol-v2, 3 runs (2 to 18 atoms): 13 to 100 s each on 4 vCPUs (AMD EPYC, Intel Xeon).", "PBE0-D3(BJ) relaxations and vibrations, in the DFT code (18 atoms): 121 s on 8 vCPUs (AMD EPYC).", "single points in four functionals, with PBE0's charges and bond orders, in the DFT code, 2 runs (18 atoms): 99 to 157 s each on 8 vCPUs (AMD EPYC).", "PBE0-D3(BJ) relaxations and vibrations, in the DFT code, 2 runs (2 to 16 atoms): 14 to 31 s each on 4 vCPUs (AMD EPYC).", "single points in four functionals, with PBE0's charges and bond orders, in the DFT code, 2 runs (2 to 16 atoms): 17 to 60 s each on 4 vCPUs (AMD EPYC).", "CCSD(T) in a triple-zeta basis, and MP2 in a quadruple-zeta one, in the DFT code, 3 runs (16 to 18 atoms): 29 to 160 s each on 16 vCPUs (AMD EPYC).", "CCSD(T) in a triple-zeta basis, and MP2 in a quadruple-zeta one, in the DFT code (2 atoms): 6 s on 4 vCPUs (AMD EPYC).", "search for the saddle point, with the learned potential OrbMol-v2 (18 atoms): 320 s on 4 vCPUs (AMD EPYC).", "PBE0-D3(BJ) saddle search and vibrations, in the DFT code (18 atoms): 128 s on 8 vCPUs (AMD EPYC)."]}